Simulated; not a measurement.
{"material": "amorphous SiO₂/largely crystalline HfO₂ with an oxide layer of 75% Na and 25% Tb", "family": "dipole layers between amorphous silica and largely crystalline hafnia", "design": {"dopant": "Na", "codopant": "Tb", "share": 25}, "added_cations_1e14_per_cm2": {"Na": 5.44, "Tb": 1.81}, "method": "Learned potentials made this structure. NEP89 quenched the two films, and PET-MAD relaxed them, and then, with every mass set to 25 u, melted the middle of the stack at 5000 K, held it at 3200 K for 4.5 ps, cooled it to 1400 K in 9 ps and then to 100 K, and relaxed it. r²SCAN in our DFT code at 500 eV (PAW, Γ point, dipole correction) then relaxed it for up to 12 steps, towards 0.12 eV/Å. Atoms tagged 0 stayed where the potentials put them, and those tagged 2 moved as one body. The undoped stacks' and crystalline oxides' values were calculated beforehand in our DFT code, with the same PAW files. A threshold shift is the vacuum step of a blank, which is the same stack with a layer of HfO₂, less this stack's. The learned potential is poor for open 4f shells, so it melted Y in place of Tb, and only the DFT relaxation tells the two apart. There Tb is trivalent, with its 4f electrons held in the core, so their levels are left out of the gap.", "check_against_measurements": "This method missed its check: for six elements, differences between mean shifts were 0.32 V off, where 0.25 was allowed and predicting no change gives 0.44. That supports a large change's direction, and not its size. The other quantities are unchecked. No measured shift was compared for Na. No measured shift was compared for Tb.", "limits": "There is no silicon channel, gate metal or fixed charge, and the layer was put at the interface by hand. The potentials have no explicit long-range electrostatics. PET-MAD's energies favour large dipoles more than r²SCAN's do, so it probably exaggerates differences between layers. The slab's free faces can set its gap. The melt's height is fixed by an assumed volume for each oxide, which the added thickness mostly repeats.", "note": "This is one small glass. Its step scatters from glass to glass by 0.6 to 1.2 V, depending on the layer, so only the mean of many is a prediction. A state's shares are as our DFT code divides it among the atoms, and another division would give other shares.", "caution": "Some of these results are doubtful; see the notes after them.", "zero_of_the_shifts": "The blank only adds HfO₂ to HfO₂, which should shift nothing, yet its vacuum step lies 0.26 ± 0.05 V from that of the stack with no layer, for an unknown cause. So the zero of these shifts is unsure by about that much, and those from the blank were mostly more negative than the measured ones.", "threshold_shift_of_all_cells_V": {"mean": -1.317, "standard_error": 0.083, "cells": 126, "mean_from_the_stack_with_no_layer": -1.059}, "r2SCAN": {"vacuum_step_hafnia_less_silica_eV": -0.204, "slab_gap_eV": 4.208, "highest_filled_state_shares": {"Si": 0.01, "O": 0.95, "Hf": 0.03, "Na": 0.01, "Tb": 0.0}, "lowest_empty_state_shares": {"Si": 0.18, "O": 0.65, "Hf": 0.05, "Na": 0.12, "Tb": 0.01}, "threshold_shift_V": -1.574, "largest_force_left_eV_per_angstrom": 0.11, "dopants": {"Na": {"effective_coordination_number": 3.68, "oxygen_bond_angstrom": 2.348, "share_of_its_oxygens_on_Si": 0.52, "share_of_its_oxygens_on_Hf": 0.52}, "Tb": {"effective_coordination_number": 5.1, "oxygen_bond_angstrom": 2.251, "share_of_its_oxygens_on_Si": 0.56, "share_of_its_oxygens_on_Hf": 0.44}}, "Si_O_Si_bridges": 43, "oxygens_on_one_Si": 10, "O_O_bonds": 0}, "structure_from_the_learned_potentials": {"cell_angstrom": [10.5, 10.5, 28.0], "elements": "Si O O Si O O O O O O O O O O Si O O O O Si O Si O Si O O O Si O O Si O Si Si O O O O O Si O O Si Si Si Si Si O O O O O O Si Si O O O Si Si Si Si O O O O O O Si Si O O O O O Hf O O Hf Hf O O O Hf Hf O Hf O Hf O O Hf O O O O O O O O O O Hf Hf O Hf O Hf Hf Hf O O Hf O O O O O O O O Hf O O O O O O Hf O O Hf O Hf Hf O Hf O Hf Hf Hf O O O O O Na O O Na Tb Tb Na Na Na O Na O", "tags": "01100000110010110111111101010010011001101110101111100110110000110000011012222112121222122211122222122121112111112111221112112121122211112221212211111111111111", "positions_angstrom": [[5.218, 5.362, 7.869], [1.265, 5.938, 11.18], [8.128, 3.859, 9.145], [4.324, 3.213, 5.98], [1.137, 1.319, 5.796], [6.629, 0.207, 5.998], [0.399, 10.289, 7.95], [4.559, 6.758, 7.31], [2.685, 4.04, 9.992], [3.424, 0.621, 12.957], [2.836, 3.386, 5.338], [2.194, 7.564, 6.526], [0.895, 8.105, 9.718], [7.838, 1.337, 8.116], [1.501, 3.154, 9.264], [9.454, 6.181, 9.899], [4.456, 1.588, 6.109], [9.096, 9.244, 9.733], [6.258, 6.894, 11.884], [0.011, 1.511, 11.176], [5.567, 5.599, 9.434], [4.633, 9.557, 9.296], [4.376, 10.467, 10.605], [6.371, 2.511, 11.824], [0.028, 6.51, 5.378], [7.742, 3.098, 12.362], [10.154, 7.907, 7.531], [0.179, 6.957, 10.665], [5.563, 3.87, 5.104], [4.366, 4.037, 7.403], [0.611, 0.036, 15.834], [4.326, 9.26, 6.158], [7.028, 4.199, 5.806], [9.387, 4.851, 8.971], [10.04, 7.873, 11.853], [3.38, 8.829, 8.522], [7.637, 2.713, 6.014], [5.444, 8.23, 9.823], [6.024, 1.023, 12.522], [1.472, 2.885, 6.075], [3.806, 6.306, 11.106], [7.797, 9.128, 12.123], [6.624, 8.212, 12.858], [0.607, 7.782, 6.208], [2.667, 5.123, 11.3], [0.201, 0.11, 6.329], [9.221, 9.214, 11.381], [6.578, 2.066, 10.219], [3.952, 5.624, 16.982], [10.268, 10.449, 11.72], [5.234, 9.103, 12.803], [1.792, 2.91, 7.666], [9.182, 0.542, 6.017], [5.275, 6.764, 10.571], [7.959, 2.264, 9.433], [9.522, 5.233, 7.427], [9.207, 1.732, 10.273], [1.297, 1.773, 10.135], [10.381, 8.952, 8.763], [7.81, 1.194, 6.514], [5.103, 0.162, 6.55], [3.623, 8.076, 7.097], [0.164, 3.993, 9.406], [0.254, 2.414, 12.47], [5.194, 0.178, 8.158], [0.514, 9.245, 5.494], [6.644, 5.122, 7.101], [0.252, 3.848, 5.602], [9.777, 5.136, 5.84], [4.725, 0.066, 12.24], [10.445, 9.13, 15.409], [8.309, 4.967, 5.118], [1.654, 9.859, 17.021], [5.426, 8.457, 21.071], [5.427, 5.738, 20.887], [1.929, 6.993, 22.468], [1.928, 5.739, 20.887], [5.057, 3.372, 11.896], [9.133, 5.664, 18.801], [5.424, 1.737, 22.46], [0.622, 3.442, 15.393], [3.674, 0.444, 22.825], [7.508, 2.895, 15.224], [7.175, 9.575, 21.357], [0.176, 4.33, 21.374], [1.923, 3.212, 21.078], [0.185, 5.442, 15.858], [7.173, 2.885, 22.894], [8.923, 1.738, 22.463], [8.926, 3.216, 21.082], [0.339, 6.891, 18.917], [5.438, 5.601, 18.512], [3.638, 4.582, 19.258], [7.175, 8.139, 22.891], [1.919, 0.489, 20.874], [8.93, 5.744, 20.893], [8.923, 0.49, 20.874], [1.928, 8.46, 21.07], [9.246, 6.741, 16.878], [0.174, 2.884, 22.896], [5.424, 0.487, 20.873], [0.134, 1.583, 19.1], [3.676, 4.327, 21.367], [1.865, 0.4, 18.781], [10.475, 4.29, 19.284], [5.415, 8.822, 18.704], [3.678, 8.141, 22.889], [2.288, 6.081, 18.622], [0.349, 2.899, 17.626], [3.529, 3.647, 16.962], [5.633, 8.771, 16.756], [6.715, 5.642, 16.673], [5.427, 6.991, 22.47], [7.045, 9.948, 19.274], [3.683, 9.945, 19.171], [7.872, 1.936, 18.063], [7.173, 0.443, 22.83], [3.679, 5.696, 22.842], [4.003, 7.254, 18.853], [10.136, 1.034, 16.713], [0.188, 9.592, 19.132], [3.677, 9.576, 21.353], [2.341, 2.067, 17.739], [1.634, 4.549, 17.389], [7.177, 5.696, 22.847], [9.321, 4.297, 17.107], [8.927, 8.462, 21.079], [6.744, 7.251, 18.601], [8.877, 0.333, 18.61], [5.426, 3.212, 21.075], [0.184, 5.697, 22.85], [1.923, 1.737, 22.461], [7.298, 4.627, 19.154], [7.341, 3.576, 16.994], [7.306, 7.61, 16.429], [9.722, 5.434, 14.228], [0.178, 9.578, 21.355], [0.171, 0.443, 22.83], [8.929, 6.994, 22.475], [0.057, 8.329, 17.389], [7.176, 4.33, 21.372], [8.627, 9.141, 17.379], [3.674, 2.885, 22.891], [0.181, 8.14, 22.889], [3.856, 3.081, 15.148], [2.684, 4.435, 12.718], [4.424, 2.504, 9.79], [6.999, 7.799, 14.379], [5.407, 3.417, 17.653], [3.515, 7.905, 16.183], [2.289, 2.472, 13.716], [9.212, 3.377, 13.872], [4.89, 4.758, 13.592], [5.657, 1.654, 14.713], [5.847, 1.794, 19.181], [1.368, 0.747, 14.662], [1.32, 9.522, 13.21], [1.462, 6.973, 16.602]]}, "structure_after_r2SCAN": {"cell_angstrom": [10.5, 10.5, 28.0], "elements": "Si O O Si O O O O O O O O O O Si O O O O Si O Si O Si O O O Si O O Si O Si Si O O O O O Si O O Si Si Si Si Si O O O O O O Si Si O O O Si Si Si Si O O O O O O Si Si O O O O O Hf O O Hf Hf O O O Hf Hf O Hf O Hf O O Hf O O O O O O O O O O Hf Hf O Hf O Hf Hf Hf O O Hf O O O O O O O O Hf O O O O O O Hf O O Hf O Hf Hf O Hf O Hf Hf Hf O O O O O Na O O Na Tb Tb Na Na Na O Na O", "tags": "01100000110010110111111101010010011001101110101111100110110000110000011012222112121222122211122222122121112111112111221112112121122211112221212211111111111111", "positions_angstrom": [[5.218, 5.362, 7.869], [1.254, 5.948, 11.133], [8.1, 3.866, 9.128], [4.324, 3.213, 5.98], [1.137, 1.319, 5.796], [6.629, 0.207, 5.998], [0.399, 10.289, 7.95], [4.559, 6.758, 7.31], [2.655, 4.038, 10.003], [3.403, 0.581, 12.917], [2.836, 3.386, 5.338], [2.194, 7.564, 6.526], [0.889, 8.112, 9.719], [7.838, 1.337, 8.116], [1.478, 3.164, 9.258], [9.429, 6.186, 9.889], [4.456, 1.588, 6.109], [9.079, 9.231, 9.698], [6.271, 6.894, 11.809], [-0.022, 1.509, 11.105], [5.575, 5.591, 9.422], [4.638, 9.557, 9.278], [4.348, 10.47, 10.568], [6.271, 2.533, 11.747], [0.028, 6.51, 5.378], [7.635, 3.188, 12.206], [10.154, 7.907, 7.531], [0.154, 6.959, 10.654], [5.563, 3.87, 5.104], [4.366, 4.037, 7.403], [0.493, 0.045, 15.587], [4.326, 9.26, 6.158], [7.028, 4.199, 5.806], [9.364, 4.851, 8.969], [10.015, 7.885, 11.831], [3.38, 8.829, 8.522], [7.637, 2.713, 6.014], [5.466, 8.236, 9.774], [5.996, 1.041, 12.464], [1.472, 2.885, 6.075], [3.786, 6.346, 11.027], [7.767, 9.168, 12.04], [6.615, 8.222, 12.757], [0.607, 7.782, 6.208], [2.664, 5.156, 11.288], [0.201, 0.11, 6.329], [9.208, 9.225, 11.343], [6.492, 2.076, 10.146], [3.903, 5.618, 16.735], [10.265, 10.453, 11.66], [5.222, 9.096, 12.717], [1.792, 2.91, 7.666], [9.182, 0.542, 6.017], [5.271, 6.775, 10.523], [7.906, 2.276, 9.424], [9.522, 5.233, 7.427], [9.147, 1.71, 10.249], [1.268, 1.749, 10.068], [10.381, 8.952, 8.763], [7.81, 1.194, 6.514], [5.103, 0.162, 6.55], [3.623, 8.076, 7.097], [0.136, 3.982, 9.397], [0.211, 2.477, 12.341], [5.194, 0.178, 8.158], [0.514, 9.245, 5.494], [6.644, 5.122, 7.101], [0.252, 3.848, 5.602], [9.777, 5.136, 5.84], [4.708, 0.066, 12.193], [10.346, 9.125, 15.169], [8.309, 4.967, 5.118], [1.554, 9.897, 16.765], [5.348, 8.47, 20.826], [5.349, 5.751, 20.641], [1.851, 7.005, 22.223], [1.85, 5.752, 20.641], [4.916, 3.335, 11.81], [9.07, 5.666, 18.566], [5.346, 1.75, 22.215], [0.583, 3.442, 15.19], [3.596, 0.457, 22.579], [7.379, 2.906, 15.02], [7.097, 9.588, 21.112], [0.098, 4.342, 21.129], [1.845, 3.225, 20.833], [0.154, 5.464, 15.63], [7.095, 2.897, 22.649], [8.845, 1.75, 22.217], [8.848, 3.228, 20.836], [0.264, 6.9, 18.69], [5.368, 5.612, 18.292], [3.553, 4.59, 19.017], [7.097, 8.152, 22.645], [1.841, 0.501, 20.628], [8.852, 5.756, 20.648], [8.845, 0.503, 20.628], [1.85, 8.472, 20.825], [9.198, 6.742, 16.649], [0.096, 2.896, 22.65], [5.346, 0.499, 20.627], [0.055, 1.585, 18.851], [3.598, 4.34, 21.122], [1.787, 0.409, 18.54], [10.401, 4.295, 19.041], [5.321, 8.845, 18.474], [3.6, 8.153, 22.644], [2.208, 6.1, 18.407], [0.275, 2.912, 17.392], [3.466, 3.65, 16.8], [5.571, 8.808, 16.536], [6.656, 5.646, 16.469], [5.349, 7.004, 22.224], [6.964, 9.96, 19.026], [3.599, 9.96, 18.923], [7.802, 1.945, 17.831], [7.095, 0.455, 22.584], [3.601, 5.708, 22.596], [3.919, 7.263, 18.61], [10.028, 1.044, 16.467], [0.118, 9.599, 18.889], [3.599, 9.588, 21.108], [2.263, 2.082, 17.532], [1.569, 4.571, 17.17], [7.099, 5.708, 22.602], [9.248, 4.299, 16.848], [8.849, 8.474, 20.834], [6.657, 7.272, 18.382], [8.797, 0.347, 18.386], [5.348, 3.224, 20.83], [0.106, 5.709, 22.605], [1.845, 1.75, 22.216], [7.238, 4.648, 18.924], [7.265, 3.597, 16.788], [7.262, 7.626, 16.282], [9.71, 5.452, 13.994], [0.1, 9.59, 21.11], [0.093, 0.455, 22.585], [8.851, 7.007, 22.23], [-0.006, 8.344, 17.157], [7.098, 4.342, 21.127], [8.562, 9.135, 17.169], [3.596, 2.898, 22.645], [0.103, 8.153, 22.644], [3.839, 2.992, 15.026], [2.683, 4.563, 12.748], [4.344, 2.452, 9.721], [7.006, 7.798, 14.25], [5.344, 3.428, 17.479], [3.51, 7.81, 15.939], [2.261, 2.482, 13.585], [9.142, 3.39, 13.727], [4.896, 4.648, 13.632], [5.6, 1.502, 14.714], [5.782, 1.778, 18.941], [1.224, 0.754, 14.404], [1.344, 9.45, 13.085], [1.416, 7.002, 16.374]]}, "notes_on_the_results": {"known_limit": "Where our DFT code holds a lanthanide's 4f shell in the core, it uses pslibrary's PAW files with an added f projector. That projector was set by agreement with VASP, so a repeat in VASP isn't wholly independent. "}, "run_times": ["melt and quench of 2 cells with the learned potential PET-MAD, 64 runs (158 atoms): 2,491 to 6,196 s each on 4 vCPUs (AMD EPYC, Intel Xeon).", "r²SCAN relaxation in our DFT code, 127 runs (158 atoms): 100 to 1,220 s each on 16 vCPUs (AMD EPYC, Intel Xeon).", "HSE06 single point in our DFT code, 4 runs (158 atoms): 748 to 918 s each on 16 vCPUs (Intel Xeon)."]}